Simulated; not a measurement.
{"formula": "Nb4AlC3", "space_group": "P6_3/mmc", "property": "the elastic constants, and the bulk, shear and Young's moduli", "method": {"name": "small strains, starting from the crystal as relaxed in r²SCAN+rVV10", "program": "our DFT code", "run_in": "r²SCAN+rVV10", "as_run": ["Our DFT code strained the relaxed crystal, in r²SCAN+rVV10."], "in_general": "The cell is strained slightly along each independent direction, its atoms are relaxed, and the elastic constants are read from the stresses, in the ground state's own method and magnetic order. The moduli are Hill's means for a dense polycrystal at 0 K. They say how a perfect crystal gives at first, and nothing of when it yields or breaks. Our DFT code, VASP or ABINIT gives the forces and stresses, and our own scripts fit the constants to them. Outside our DFT code they also relax the atoms, and they correct VASP's stress for its cutoff."}, "notes": ["Our DFT code strained the relaxed crystal, in r²SCAN+rVV10."], "caution": "Some of these results are doubtful; see the notes after them.", "structure": {"cell": {"a": 3.137, "c": 24.238}, "sites": [["Nb", "4e", 0, 0, 0.1571], ["Nb", "4f", "1/3", "2/3", 0.0551], ["Al", "2c", "1/3", "2/3", 0.25], ["C", "2a", 0, 0, 0], ["C", "4f", "1/3", "2/3", 0.6083]], "relaxed_in": "r²SCAN+rVV10", "starting_structure": "a calculated one from the Materials Project"}, "values": {"bulk_modulus_in_GPa": 230, "shear_modulus_in_GPa": 156, "Young's_modulus_in_GPa": 382}, "notes_on_the_results": {"notes": ["Elastic constants in GPa (atoms relaxed under strains of about 2%, x along a and y in the plane of a and b): C₁₁ = 448, C₁₂ = 131, C₁₃ = 138, C₃₃ = 367, C₄₄ = 171.", "A polycrystal, by Hill's mean: bulk modulus 230 GPa, shear modulus 156 GPa, Young's modulus 382 GPa, Poisson's ratio 0.22.", "A strain moves atoms by up to 0.06 Å, so a constant may depend on the strain's size."]}, "run_times": {"this_calculation": ["Our DFT code, r²SCAN+rVV10 relaxation in a fixed cell for the elastic constants, 5 runs (16 atoms, 1,452 k-points): from 32 s (5 steps) to 2.5 min (6 steps) on 16 vCPUs, summing to 7.3 min.", "Our DFT code, r²SCAN+rVV10 single point for the elastic constants (16 atoms, 1,452 k-points): 14 s on 16 vCPUs (Intel Xeon).", "Together these used 2.0 vCPU-hours."]}}